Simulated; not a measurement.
{"formula": "RaPb2P2", "space_group": "R-3m", "property": "band gap under pressure", "method": {"name": "r²SCAN+rVV10, from cells of slightly less and more volume with the shape and atoms relaxed, at 0 K", "program": "dft", "known_error": "In our tests of r²SCAN on nine mostly stiff crystals without moments, the gap's dE/d ln V was on average 1.0 eV from the measured one and its dE/dP 7 meV per GPa, though a soft crystal's error per GPa can be many times that."}, "notes": ["Its molecules, chains or layers are only weakly bound to one another, so the modulus, and any slope per GPa, is rough.", "The remaining notes are on the crystal's structure and ground state.", "Nearly all the compounds of Ra from which the hull is built are copies of like elements' compounds, so a missing competing phase is likelier than usual.", "The ground state's two gaps alone don't show whether spin–orbit coupling has inverted the bands.", "Without spin–orbit coupling, the gap in r²SCAN+rVV10 of a compound of Pb, Bi or Po can be far wider than the real one, as it is in PbTe and Bi₂Te₃.", "With spin–orbit coupling a gap in r²SCAN+rVV10 is usually too narrow, unless the bands are inverted, so it needn't be nearer the real one than the gap without."], "caution": "Some of these results are doubtful; see the notes after them.", "values": {"gap_slope_with_pressure_meV_per_GPa": 24.5, "gap_slope_with_log_volume_eV": -0.88, "least_direct_gap_slope_with_log_volume_eV": -0.88, "hydrostatic_bulk_modulus_GPa": 35.9}, "structure": {"cell": {"a": 4.289, "c": 29.086}, "sites": [["Ra", "3a", 0, 0, 0], ["Pb", "6c", 0, 0, 0.2131], ["P", "6c", 0, 0, 0.4075]], "relaxed_in": "r²SCAN+rVV10", "starting_structure": "a guess, made by putting other elements into another crystal's structure, with its cell estimated from like compounds, by learned potentials and a fit to DFT's volumes"}, "ground_state": {"method": "r²SCAN+rVV10", "program": "dft", "energy_above_hull_meV_per_atom": 0, "band_gap_eV": 0.24, "band_gap_with_spin_orbit_eV": 0.06, "magnetic_order": "none"}, "notes_on_the_results": {"notes": ["With 1% less and more volume (steps of 0.01 in ln V), and the shape and atoms relaxed, the pressure changes by +0.38 and −0.34 GPa, which is a bulk modulus of 35.9 GPa. Each 1% of volume changes a by 0.21% and c by 0.58%.", "The r²SCAN+rVV10 gap changes by +7 meV when squeezed and by −10 meV when stretched, so dE/d ln V is −0.88 eV and dE/dP is 24.5 meV per GPa.", "The gap stays direct, so the least direct gap has nearly the same slope.", "A slope of under 1 eV in the volume is within the method's error, so even its sign is unsure.", "Spin–orbit coupling more than halves the gap in r²SCAN+rVV10, so these values, which leave it out, may be far off."]}, "run_times": {"this_property": ["r²SCAN+rVV10 relaxation in a fixed cell, 7 runs (5 atoms, 338 k-points): from 11 s (1 step) to 34 s (4 steps) on 16 vCPUs, summing to 2.3 min.", "r²SCAN+rVV10 single point with band energies, 3 runs (5 atoms, bands at 88 k-points): from 28 s (200 k-points) to 33 s (196 k-points) on 4 vCPUs (Intel Xeon), summing to 89 s.", "Together these used 43 vCPU-minutes."]}}